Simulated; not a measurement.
{"formula": "Cu2AsSe3", "space_group": "Fdd2", "property": "relaxed structure and formation energy", "method": {"name": "r²SCAN", "program": "dft", "known_error": "On compounds other than oxides and halides in our tests, it missed measured formation enthalpies by 0.06 eV per atom and volumes by 1.6% on average. Its competing phases and elements may have used any of our builds. Put on one zero, their energies agreed within 0.13 meV per atom in nine of ten, but about one magnetic run in fifty ended in another state."}, "notes": ["A learned potential took the relaxation's first steps, and DFT finished it. No distortion of lower symmetry was looked for, except any that an order of spins or orbitals brings, so the crystal may be unstable against one.", "The hull is built from a list of measured and predicted phases of these elements, in the same method. Most of those were relaxed by a learned potential and then loosely by DFT, which in a few left the potential's cell as it was.", "In our tests the cohesive energies of 22 transition metals missed by 0.4 eV per atom on average, and a compound carries its elements' errors in proportion.", "The states at the Fermi level are averaged over about 0.1 eV.", "A label such as Cu1 counts that element's sites, in the structure's order.", "The formation energy is relative to fcc Cu, black As (not its usual form) and trigonal Se.", "Our list of phases has no other structure of this formula, so none was compared."], "values": {"formation_energy_eV_per_atom": -0.127, "energy_above_hull_meV_per_atom": 60, "cohesive_energy_eV_per_atom": 3.17, "band_gap_eV": 0.0, "states_at_fermi_level_per_eV_per_atom": 0.61, "unenhanced_sommerfeld_coefficient_mJ_per_K2_per_mol_of_atoms": 1.44, "density_g_per_cm3": 5.45, "volume_Å3_per_atom": 22.3, "magnetic_order": "none", "dimensions_of_bonding": 3, "is_polar": true, "nearest_neighbours_Å": {"Cu–Se": 2.36, "As–Se": 2.41}, "neighbours": {"Cu1 and Cu3": "4 Se at 2.38 to 2.45 Å [CuSe₄ tetrahedron, angles 96 to 120°]", "Cu2": "4 Se at 2.36 Å [CuSe₄ tetrahedron, angles 105 to 117°]", "As": "3 Se (1 at 2.41, 1 at 2.46 and 1 at 2.47 Å) [AsSe₃ trigonal pyramid]", "Se1": "2 Cu at 2.36 and 2.40 Å and 1 As at 2.41 Å", "Se2": "3 Cu (1 at 2.40, 1 at 2.43 and 1 at 2.45 Å) and 1 As at 2.47 Å", "Se3": "3 Cu (1 at 2.36, 1 at 2.38 and 1 at 2.43 Å) and 1 As at 2.46 Å"}, "shortest_distances_of_other_pairs_Å": {"Cu–Cu": 3.79}, "lowest_mixture_of_other_formulas": [{"formula": "Cu3AsSe4", "space_group": "I-42m", "share_of_atoms": 0.833, "formation_energy_eV_per_atom": -0.194, "structure_is_from": "the Materials Project"}, {"formula": "As2Se3", "space_group": "P2_1/c", "share_of_atoms": 0.104, "formation_energy_eV_per_atom": -0.141, "structure_is_from": "the Materials Project"}, {"formula": "CuAsSe", "space_group": "Pnma", "share_of_atoms": 0.062, "formation_energy_eV_per_atom": -0.172, "structure_is_from": "the Materials Project"}], "energy_above_that_mixture_meV_per_atom": 60}, "structure": {"cell": {"a": 7.618, "b": 26.387, "c": 10.652}, "sites": [["Cu", "8a", 0, 0, 0], ["Cu", "8a", 0, 0, 0.4928], ["Cu", "16b", 0.0091, 0.1613, 0.995], ["As", "16b", 0.008, 0.3232, 0.9796], ["Se", "16b", -0.0028, 0.0724, 0.3633], ["Se", "16b", -0.0034, 0.4203, 0.386], ["Se", "16b", 0.0054, 0.2398, 0.8765]], "relaxed_in": "r²SCAN", "before_relaxation": {"source": "a calculated one from the Alexandria database", "space_group": "Fdd2", "cell": {"a": 7.746, "b": 25.762, "c": 11.151}, "sites": [["Cu", "8a", 0, 0, 0], ["Cu", "8a", 0, 0, 0.4927], ["Cu", "16b", 0.0111, 0.163, 0.9917], ["As", "16b", 0.0105, 0.3262, 0.9829], ["Se", "16b", 0.0003, 0.072, 0.3576], ["Se", "16b", 0.0008, 0.4198, 0.3829], ["Se", "16b", 0.005, 0.2419, 0.871]]}}, "notes_on_the_results": {"notes": ["Through its 4 Se, Cu1 shares corners with 8 Cu (Cu–Se–Cu 107 to 122°) and 4 As. Through its 4 Se, Cu2 shares corners with 6 Cu (Cu–Se–Cu 107 to 116°) and 4 As. Through its 4 Se, Cu3 shares corners with 7 Cu (Cu–Se–Cu 103 to 122°) and 4 As. Through its 3 Se, As shares corners with 8 Cu.", "The CuAsSe in the mixture lies 3 meV per atom below a measured form, which is in space group Pbcn (COD 1528199).", "No lower state came from starting with parallel or opposed spins."]}, "run_times": {"relaxation_and_ground_state": ["The learned potential PET-MAD, first guess at the structure, which DFT may not use (24 atoms): 10 s on 4 vCPUs (Intel Xeon).", "r²SCAN single point (24 atoms, 25 k-points, spin-polarised): 81 s on 4 vCPUs (AMD EPYC).", "r²SCAN single point, 13 runs: from 24 s (24 atoms, 72 k-points, light settings) to 91 s (48 atoms, 36 k-points, spin-polarised, light settings) on 16 vCPUs (AMD EPYC), summing to 10 min.", "r²SCAN relaxation (24 atoms, 96 k-points, 7 steps): 69 s on 16 vCPUs (AMD EPYC).", "r²SCAN single point with band energies (24 atoms, 96 k-points, bands at 87 k-points): 84 s on 16 vCPUs (AMD EPYC).", "Together these used 3.4 vCPU-hours."]}}